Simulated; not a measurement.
{"formula": "Mg2Ir5AlP2", "space_group": "P4/mbm", "property": "relaxed structure and formation energy", "method": {"name": "r²SCAN", "program": "our DFT code", "known_error": "On compounds other than oxides and halides in our tests, it missed measured formation enthalpies by 0.06 eV per atom and volumes by 1.6% on average. Its competing phases and elements may have used any of our builds. Put on one zero, their energies agreed within 0.13 meV per atom in nine of ten, but about one magnetic run in fifty ended in another state."}, "notes": ["A learned potential took the relaxation's first steps, and DFT finished it. No distortion of lower symmetry was looked for, except any that an order of spins or orbitals brings, so the crystal may be unstable against one.", "The values with spin–orbit coupling rest on a further run, with no atom moved. All the others leave it out. In our tests on six compounds, our DFT code and VASP differed by 0.01 eV per atom on average in the coupling's effect on the formation energy.", "The hull is built from a list of measured and predicted phases of these elements, in the same method. Most of those were relaxed by a learned potential and then loosely by DFT, which in a few left the potential's cell as it was.", "In our tests the cohesive energies of 22 transition metals missed by 0.4 eV per atom on average, and a compound carries its elements' errors in proportion.", "The states at the Fermi level are averaged over about 0.1 eV.", "A label such as Ir1 counts that element's sites, in the structure's order.", "Our list of phases has no other structure of this formula, so none was compared."], "values": {"formation_energy_eV_per_atom": -0.599, "energy_above_hull_meV_per_atom": 95, "cohesive_energy_eV_per_atom": 5.54, "band_gap_eV": 0.0, "states_at_fermi_level_per_eV_per_atom": 0.26, "unenhanced_sommerfeld_coefficient_mJ_per_K2_per_mol_of_atoms": 0.6, "density_g_per_cm3": 12.55, "volume_Å3_per_atom": 14.54, "magnetic_order": "none", "formation_energy_with_spin_orbit_eV_per_atom": -0.571, "band_gap_with_spin_orbit_eV": 0.0, "states_at_fermi_level_with_spin_orbit_per_eV_per_atom": 0.26, "dimensions_of_bonding": 3, "is_polar": false, "nearest_neighbours_Å": {"Ir–P": 2.32, "Mg–P": 2.6, "Ir–Al": 2.65}, "neighbours": {"Mg": "3 P (1 at 2.60 and 2 at 2.83 Å) and 6 Ir (2 at 2.82 and 4 at 2.93 Å)", "Ir1": "4 P at 2.39 Å, 4 Ir at 2.79 Å and 4 Mg at 2.82 Å", "Ir2": "2 P at 2.32 Å (93° apart), 2 Al at 2.65 Å, 4 Ir (1 at 2.79, 1 at 2.88 and 2 at 2.90 Å) and 2 Mg at 2.93 Å", "Al": "8 Ir at 2.65 Å [cube]", "P": "6 Ir (4 at 2.32 and 2 at 2.39 Å) and 3 Mg (1 at 2.60 and 2 at 2.83 Å)"}, "shortest_distances_of_other_pairs_Å": {"Mg–Mg": 3.37, "Al–Al": 3.37, "Mg–Al": 3.44}, "lowest_mixture_of_other_formulas": [{"formula": "Mg4Ir7P6", "space_group": "Im-3m", "share_of_atoms": 0.533, "formation_energy_eV_per_atom": -0.708, "structure_is_by_analogy": true}, {"formula": "MgIr4Al3", "space_group": "P4/mmm", "share_of_atoms": 0.267, "formation_energy_eV_per_atom": -0.949, "structure_is_from": "Alexandria"}, {"formula": "MgIr3", "space_group": "Imm2", "share_of_atoms": 0.165, "formation_energy_eV_per_atom": -0.28, "structure_is_by_analogy": true}, {"formula": "Ir2P", "space_group": "Fm-3m", "share_of_atoms": 0.035, "formation_energy_eV_per_atom": -0.475, "structure_is_from": "the Materials Project"}], "energy_above_that_mixture_meV_per_atom": 95}, "structure": {"cell": {"a": 9.292, "c": 3.367}, "sites": [["Mg", "4g", 0.1724, 0.6724, 0], ["Ir", "2c", 0, 0.5, 0.5], ["Ir", "8j", 0.0726, 0.2081, 0.5], ["Al", "2a", 0, 0, 0], ["P", "4g", 0.3706, 0.8706, 0]], "relaxed_in": "r²SCAN", "before_relaxation": {"source": "a calculated one from the Alexandria database", "space_group": "P4/mbm", "cell": {"a": 9.362, "c": 3.397}, "sites": [["Mg", "4g", 0.1726, 0.6726, 0], ["Ir", "2c", 0, 0.5, 0.5], ["Ir", "8j", 0.0725, 0.2073, 0.5], ["Al", "2a", 0, 0, 0], ["P", "4g", 0.3713, 0.8713, 0]]}}, "notes_on_the_results": {"notes": ["Through its 3 P, Mg shares edges with 1 Mg and 2 Ir, and corners with 4 Mg (Mg–P–Mg 127°) and 14 Ir. Through its 4 P, Ir1 shares edges with 4 Mg and 6 Ir, and corners with 4 Mg and 8 Ir (Ir–P–Ir 136°). Through its 2 P, Ir2 shares edges with 2 Ir, and corners with 6 Mg and 6 Ir (Ir–P–Ir 93 to 145°). That count leaves out Al.", "The formation energy is relative to hcp Mg, fcc Ir, fcc Al and black P (measured enthalpies usually start from red P or else from white P, which lies higher).", "No lower state came from starting with parallel spins.", "Its electrons could fill whole bands, but these overlap the next by at least 1.90 eV."]}, "run_times": {"relaxation_and_ground_state": ["The learned potential PET-MAD, first guess at the structure, which DFT may not use (20 atoms): 19 s on 4 vCPUs (Intel Xeon).", "Our DFT code, r²SCAN single point, 4 runs (20 atoms): from 26 s (108 k-points, light settings) to 38 s (108 k-points, spin-polarised, light settings) on 4 vCPUs (Intel Xeon), summing to 2.2 min.", "Our DFT code, r²SCAN single point (20 atoms, 324 k-points): 15 s on 16 vCPUs (Intel Xeon).", "Our DFT code, r²SCAN relaxation, 2 runs (20 atoms): 12 s (126 k-points, 5 steps) and 19 s (324 k-points, 3 steps) on 16 vCPUs (Intel Xeon).", "Our DFT code, r²SCAN single point with band energies (20 atoms, 144 k-points, bands at 108 k-points): 23 s on 16 vCPUs (Intel Xeon).", "Our DFT code, r²SCAN single point with density of states (20 atoms, 108 k-points, 864-point k-mesh for the density of states): 30 s on 16 vCPUs (Intel Xeon).", "Our DFT code, r²SCAN+SOC single point with density of states (20 atoms, 108 k-points, 864-point k-mesh for the density of states): 65 s on 16 vCPUs (Intel Xeon).", "Together these used 54 vCPU-minutes."]}}